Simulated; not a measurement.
{"formula": "CsKSnF6", "space_group": "P312", "property": "Mössbauer parameters", "of": {"nucleus": "119Sn"}, "method": {"name": "r²SCAN", "program": "dft", "known_error": "In our tests its isomer shifts missed 27 measured ones by 0.12 mm/s on average, and its splittings were typically a quarter off, and too large for tin(II)."}, "notes": ["The parameters are for atoms at rest. Velocities are for the γ ray of 23.87 keV. The splitting has the sign of eQVzz, for the excited level's tabulated quadrupole moment Q of −132 mb (Stone, IAEA, INDC(NDS)-0833, 2021).", "The isomer shift is against CaSnO₃ or SnO₂, from the density at the nucleus by a straight line that is fitted to the measured shifts of 27 sites. How well it ranks similar crystals hasn't been tested.", "Spin–orbit coupling is left out, which can move the gradients at and beside Sn. In our tests it moved some heavy elements' by next to nothing, and Bi's in Bi₂Se₃ by over half.", "The remaining notes are on the crystal's structure and ground state.", "The gap of a halide in r²SCAN is typically 25 to 35% too narrow, by our tests."], "values": {"sites": {"Sn": {"isomer_shift_mm_per_s": -0.26, "quadrupole_splitting_mm_per_s": -0.15, "Vzz_1e21_V_per_m2": 1.79, "asymmetry": 0, "Vzz_axis": "along c"}}}, "structure": {"cell": {"a": 6.386, "c": 5.819}, "sites": [["Cs", "1a", 0, 0, 0], ["K", "1d", "1/3", "2/3", 0.5], ["Sn", "1f", "2/3", "1/3", 0.5], ["F", "6l", 0.4143, 0.0741, 0.6918]], "relaxed_in": "r²SCAN", "starting_structure": "a calculated one from the Alexandria database"}, "ground_state": {"method": "r²SCAN", "program": "dft", "energy_above_hull_meV_per_atom": 37, "magnetic_order": "none"}, "notes_on_the_results": {"notes": ["By Löwdin's projections, Sn's valence shell holds 0.72 s and 1.22 p electrons, of which the p orbital along the axis of Vzz holds 0.39 electrons, and the two across it 0.41 each on average. These counts move charge from anions to cations, so they compare only between sites with like neighbours, and to about 0.03 electron. In our tests an imbalance of under 0.2 electron followed the gradient poorly. In a few test crystals an s electron was worth about +3.6 mm/s of shift, and a p electron −0.4."]}, "run_times": {"this_property": ["r²SCAN single point with electric field gradients (9 atoms, 252 k-points): 15 s on 4 vCPUs (Intel Xeon).", "r²SCAN single point (9 atoms, 252 k-points): 20 s on 4 vCPUs (Intel Xeon).", "Together these used 2.3 vCPU-minutes."]}}